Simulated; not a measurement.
{"formula": "Ba2MnThSe5", "space_group": "Cmc2_1", "property": "magnetic ordering temperature, exchange couplings and magnons", "method": {"name": "r²SCAN linear response, with a classical Monte Carlo", "program": "The DFT code and UppASD 6.0.2"}, "notes": ["The spins are turned slightly, with all the electrons free to relax, and the energy is mapped on E = −Σ J e·e over pairs of unit vectors, so a positive J favours parallel spins.", "The magnons are from linear spin-wave theory without anisotropy.", "The Curie–Weiss temperature is much rougher than an ordering temperature, and can have the wrong sign where couplings compete.", "A coupling's neighbours are the number of such pairs that an atom of its first site has, on average.", "With the same couplings, quantum spins S would have mean-field and Curie–Weiss temperatures (S + 1)/S times as large as these classical ones.", "The values leave out spin–orbit coupling.", "The remaining notes are on the crystal's structure and ground state.", "Without a U, the gap in r²SCAN+rVV10 of a compound with moments on an open d shell can be several times too narrow.", "r²SCAN+rVV10 can choose the wrong magnetic order, or give one to a crystal that really has none."], "caution": "Some of these results are doubtful; see the notes after them.", "values": {"neel_temperature_K": 22, "mean_field_temperature_K": 116, "curie_weiss_temperature_K": -117, "model_keeps_the_order": true, "magnon_bandwidth_meV": 12, "fastest_magnon_speed_km_per_s": 8.1, "slowest_magnon_speed_km_per_s": 0.18, "mean_spins_with_what_they_induce_μB": {"Mn": 4.95}, "chief_couplings": [{"pair": "Mn–Mn", "distance_Å": 4.38, "neighbours": 2, "spins": "opposed", "J_meV": -14.3}, {"pair": "Mn–Mn", "distance_Å": 6.91, "neighbours": 2, "spins": "parallel", "J_meV": -0.06}, {"pair": "Mn–Mn", "distance_Å": 8.18, "neighbours": 4, "spins": "opposed", "J_meV": -0.37}, {"pair": "Mn–Mn", "distance_Å": 9.54, "neighbours": 4, "spins": "half opposed", "J_meV": -0.04}]}, "structure": {"cell": {"a": 4.38, "b": 18.58, "c": 13.274}, "sites": [["Ba", "4a", 0, 0.1095, 0], ["Ba", "4a", 0, 0.1217, 0.362], ["Mn", "4a", 0, 0.448, 0.2501], ["Th", "4a", 0, 0.2028, 0.6663], ["Se", "4a", 0, 0.0458, 0.6533], ["Se", "4a", 0, 0.2924, 0.021], ["Se", "4a", 0, 0.3113, 0.3152], ["Se", "4a", 0, 0.3551, 0.6793], ["Se", "4a", 0, 0.4968, 0.9175]], "relaxed_in": "r²SCAN+rVV10", "starting_structure": "a calculated one from the Alexandria database"}, "ground_state": {"method": "r²SCAN+rVV10", "program": "dft", "energy_above_hull_meV_per_atom": 26, "magnetic_order": "antiferromagnetic"}, "notes_on_the_results": {"notes": ["In this calculation it is an insulator.", "All of one atom's couplings add up to: Mn +29.9 meV. In such a sum each counts as positive where it favours this order. The model fades them out between 7 and 14 Å, and each sum is of the faded ones, though the chief couplings are given whole. In the model, parallel spins lie 30 meV per spin above this order, with the structure held.", "In the model this order is stable against every small turn, so no spiral, canting or other order lies lower.", "In one direction its order has next to no stiffness, since its layers or chains are hardly coupled or since couplings cancel, and a lone layer or chain of such spins never quite orders. So the Monte Carlo's figure is only an estimate: the temperature at which the order spreads across the finite sample that was simulated, or across one of its layers. Whether and where the real crystal orders would depend on its anisotropy and on quantum fluctuations, which are left out.", "The response is on a k-mesh of 20 points, with a smearing of 0.05 eV.", "For Cr, Mn, Fe and Ni, r²SCAN's couplings are usually too strong (judging by Alaei et al., arXiv:2504.15764). Classical spins order too low, which partly hides that in the temperature."]}, "run_times": {"this_property": ["r²SCAN single point (36 atoms, 12 k-points, spin-polarised, light settings): 18 s on 16 vCPUs (Intel Xeon).", "r²SCAN single point with exchange couplings (36 atoms, 20 k-points, spin-polarised): 5.0 min on 16 vCPUs (Intel Xeon).", "UppASD, classical Heisenberg Monte Carlo temperature scan with the model's ground state and spin waves (4 spins and 84 couplings per cell, supercells of some thousands of spins): 88 s on 2 vCPUs (AMD EPYC).", "UppASD, classical Heisenberg Monte Carlo temperature scan with the model's ground state and spin waves, repeated with runs 16 times as long (4 spins and 84 couplings per cell, supercells of some thousands of spins): 5.6 min on 4 vCPUs (AMD EPYC).", "Together these used 1.8 vCPU-hours."]}}